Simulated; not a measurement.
{"formula": "YCuO3", "space_group": "Pbcm", "property": "band gap under pressure", "method": {"name": "r²SCAN, from cells of slightly less and more volume with the shape and atoms relaxed, at 0 K", "program": "dft", "known_error": "In our tests of r²SCAN on nine mostly stiff crystals without moments, the gap's dE/d ln V was on average 1.0 eV from the measured one and its dE/dP 7 meV per GPa, though a soft crystal's error per GPa can be many times that."}, "notes": ["The remaining notes are on the crystal's structure and ground state.", "In our tests on oxides and fluorides of Cu or Ag that is beyond divalent, the gap in r²SCAN was typically 45 to 65% narrower than HSE06's, which may itself be too wide."], "caution": "Some of these results are doubtful; see the notes after them.", "values": {"gap_slope_with_pressure_meV_per_GPa": 13.7, "gap_slope_with_log_volume_eV": -1.95, "least_direct_gap_slope_with_log_volume_eV": -0.81, "hydrostatic_bulk_modulus_GPa": 142}, "structure": {"cell": {"a": 3.749, "b": 12.207, "c": 5.274}, "sites": [["Y", "4d", 0.2442, 0.0823, 0.25], ["Cu", "4d", 0.4153, 0.8266, 0.25], ["O", "4c", 0.3449, 0.25, 0], ["O", "8e", 0.2454, 0.5814, 0.5114]], "relaxed_in": "r²SCAN", "starting_structure": "a calculated one from the Alexandria database"}, "ground_state": {"method": "r²SCAN", "program": "dft", "energy_above_hull_meV_per_atom": 8, "band_gap_eV": 1.33, "magnetic_order": "none"}, "notes_on_the_results": {"notes": ["With 2% less and more volume (steps of 0.02 in ln V), and the shape and atoms relaxed, the pressure changes by +2.96 and −2.72 GPa, which is a bulk modulus of 142 GPa. Each 1% of volume changes a by 0.45%, b by 0.36% and c by 0.19%.", "The r²SCAN gap changes by +40 meV when squeezed and by −38 meV when stretched, so dE/d ln V is −1.95 eV and dE/dP is 13.7 meV per GPa.", "The least direct gap changes by +16 meV when squeezed and by −16 meV when stretched, so its dE/d ln V is −0.81 eV and its dE/dP is 5.7 meV per GPa.", "A slope of under 1 eV in the volume is within the method's error, so even its sign is unsure.", "The remaining notes are on the crystal's structure and ground state.", "Only estimates put some other structures of this formula higher, so one may still be lower. They rest partly on a stored DFT result in the DFT code's r²SCAN+rVV10, shifted by a fit to the scale of the DFT code's r²SCAN, and partly on structures that a learned potential relaxed, and DFT didn't."]}, "run_times": {"this_property": ["r²SCAN relaxation in a fixed cell, 6 runs (20 atoms, 180 k-points): from 13 s (3 steps) to 21 s (4 steps) on 16 vCPUs (AMD EPYC), summing to 1.7 min.", "r²SCAN single point with band energies, 2 runs (20 atoms, 40 k-points): 20 s (bands at 41 k-points) and 20 s (bands at 40 k-points) on 4 vCPUs (AMD EPYC).", "r²SCAN single point with band energies (20 atoms, 40 k-points, bands at 40 k-points): 5 s on 16 vCPUs (AMD EPYC).", "Together these used 31 vCPU-minutes."]}}